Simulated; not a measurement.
{"formula": "NaCrGe2O6", "space_group": "C2/c", "property": "orbital make-up of the electronic states", "method": {"name": "r²SCAN+U (U = 1 eV on Cr), with Löwdin's projections of the states", "program": "our DFT code", "known_error": "In our tests on eleven compounds of Cr to Ni, VASP's U, which acts on other orbitals than our DFT code's, gave the d states 1 to 9 points more of the valence edge, in one made the lowest empty state another band's, and moved the d states' centre up by up to 0.4 eV and the anion's p down by up to 0.6 in the five where those were compared, while another choice of orbitals often changes a share by 10 to 60% of itself."}, "notes": ["Our DFT code projects the states on free atoms' orbitals, made orthogonal by Löwdin's method, and our own script averages over energy, so counts and shares are approximate.", "A shell's centre is the mean energy of the middle 80% of its filled states, over all its element's atoms, and its marks are the means around their 10% and 90% points. Its count includes its share of the bonds, so a formally empty shell has one too.", "What a shell has below the lowest energy that is counted, as in the 2s bands of N, O and F, is left out, so its count can be short.", "Energies are from the valence-band top, and states are counted down to −12 eV, or −17 for Ge 4s. A shell may have gaps between its marks, so its centre is a mean and needn't be a level. Weight in a distant band can pull a mark far out, and the centre too.", "The U lowers the filled states of the shell that it acts on and raises the empty ones, so these figures depend on its size.", "The shares of the highest filled and the lowest empty state are means over any states that are degenerate with them. Those within 0.3 eV can differ, since a flatter band nearby can outweigh that state.", "The rest of the states lies in shells that aren't named, such as most elements' outer s, or in no orbital, as between the atoms. Most metals' empty p shells aren't projected on, so their neighbours' counts and shares take in part of that weight.", "The remaining notes are on the crystal's structure and ground state.", "In our tests on oxides, the gap in r²SCAN with a U missed measured ones by 0.5 eV on average, and was about as often too wide as too narrow.", "r²SCAN+U can choose the wrong magnetic order, or give one to a crystal that really has none."], "caution": "The crystal's structure or ground state is in some doubt; see the notes after the results.", "structure": {"cell": {"a": 9.94, "b": 8.828, "c": 5.461, "beta": 107.35}, "sites": [["Na", "4e", 0, 0.1955, 0.25], ["Cr", "4e", 0, 0.588, 0.25], ["Ge", "8f", 0.2097, 0.0967, 0.772], ["O", "8f", 0.1055, 0.4176, 0.1285], ["O", "8f", 0.1369, 0.0167, 0.9975], ["O", "8f", 0.1394, 0.2739, 0.6849]], "relaxed_in": "r²SCAN+U (U = 1 eV on Cr)", "starting_structure": "a measured one from the Crystallography Open Database"}, "values": {"filled_shells": {"Cr 3d": {"electrons_per_atom": 4.0, "centre_eV": -2.05, "lower_mark_eV": -5.2, "upper_mark_eV": -0.2}, "Ge 4s": {"electrons_per_atom": 0.5, "centre_eV": -8.09, "lower_mark_eV": -9.4, "upper_mark_eV": -5.3}, "Ge 4p": {"electrons_per_atom": 1.0, "centre_eV": -4.98, "lower_mark_eV": -6.6, "upper_mark_eV": -2.6}, "O 2p": {"electrons_per_atom": 5.1, "centre_eV": -3.24, "lower_mark_eV": -6.4, "upper_mark_eV": -1.3}}, "shares_within_0.3_eV_of_the_valence_band_top_percent": {"Cr 3d": 53, "O 2p": 42, "Ge 4p": 1, "the rest": 4}, "shares_within_0.3_eV_of_the_conduction_band_bottom_percent": {"Cr 3d": 69, "O 2p": 10, "Ge 4p": 3, "Ge 4s": 3, "the rest": 14}, "shares_of_the_highest_filled_state_percent": {"Cr 3d": 51, "O 2p": 44, "Ge 4p": 1, "Ge 4s": 1, "the rest": 3}, "shares_of_the_lowest_empty_state_percent": {"Cr 3d": 71, "O 2p": 7, "Ge 4p": 4, "Ge 4s": 3, "the rest": 16}, "other_spins_edge_below_the_valence_band_top_eV": 0.94, "other_spins_edge_above_the_conduction_band_bottom_eV": 0.49, "top_and_bottom_have_opposite_spins": false}, "ground_state": {"method": "r²SCAN+U", "program": "our DFT code", "energy_above_hull_meV_per_atom": 0, "magnetic_order": "ferromagnetic", "kind_of_order_is_decided_in_this_method": false}, "notes_on_the_results": {"notes": ["The remaining notes are on the crystal's structure and ground state.", "The magnetic order is undecided, since the lowest states are too close to rank with confidence.", "The gap depends on the order: in r²SCAN+U and on the same k-points, another state, with opposed spins and no net moment, has a gap that is 0.12 eV wider."]}, "run_times": {"this_property": ["Our DFT code, r²SCAN+U single point with density of states (20 atoms, 80 k-points, 891-point k-mesh for the density of states, spin-polarised): 73 s on 16 vCPUs (AMD EPYC)."]}}